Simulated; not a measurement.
{"formula": "Sc6Ru5", "space_group": "Immm", "property": "Mössbauer parameters", "of": {"nucleus": "99Ru"}, "method": {"name": "r²SCAN", "program": "dft", "known_error": "In our tests its isomer shifts missed 11 measured ones by 0.06 mm/s on average, of a range of 1.9."}, "notes": ["The parameters are for atoms at rest. Velocities are for the γ ray of 89.4 keV. The coupling is eQVzz, for the excited level's tabulated quadrupole moment Q of +231 mb (Stone, IAEA, INDC(NDS)-0833, 2021). A site's number counts its element's sites in the structure's order.", "The isomer shift is against Ru metal, from the density at the nucleus by a straight line that is fitted to the measured shifts of 11 sites. Four of those are complex ions, which we calculated in salts of our own choice. We haven't compared this nucleus's calculated couplings with measured ones."], "structure": {"cell": {"a": 4.531, "b": 6.384, "c": 13.453}, "sites": [["Sc", "4g", 0, 0.2464, 0], ["Sc", "8l", 0, 0.2516, 0.3326], ["Ru", "2b", 0, 0.5, 0.5], ["Ru", "4i", 0, 0, 0.1644], ["Ru", "4j", 0.5, 0, 0.3312]], "relaxed_in": "r²SCAN", "starting_structure": "a calculated one from the Alexandria database"}, "values": {"sites": {"Ru1": {"isomer_shift_mm_per_s": 0.02, "quadrupole_coupling_mm_per_s": 0.95, "Vzz_1e21_V_per_m2": 12.2, "asymmetry": 0.12, "Vzz_axis": "along b"}, "Ru2": {"isomer_shift_mm_per_s": -0.12, "quadrupole_coupling_mm_per_s": -0.15, "Vzz_1e21_V_per_m2": -1.97, "asymmetry": 0.51, "Vzz_axis": "along b"}, "Ru3": {"isomer_shift_mm_per_s": 0.01, "quadrupole_coupling_mm_per_s": -0.47, "Vzz_1e21_V_per_m2": -6.07, "asymmetry": 0.38, "Vzz_axis": "along b"}}, "mean_isomer_shift_mm_per_s": -0.04}, "ground_state": {"method": "r²SCAN", "program": "dft", "energy_above_hull_meV_per_atom": 67, "magnetic_order": "none"}, "notes_on_the_results": {"notes": ["By Löwdin's projections, Ru1's d orbitals hold 7.69 electrons, and dxy + dx²−y² − (dxz + dyz)/2 − dz² is −0.18, with z along the axis of Vzz; Ru2's d orbitals hold 7.60 electrons, and dxy + dx²−y² − (dxz + dyz)/2 − dz² is −0.02, with z along the axis of Vzz; Ru3's d orbitals hold 7.72 electrons, and dxy + dx²−y² − (dxz + dyz)/2 − dz² is +0.08, with z along the axis of Vzz. These counts move charge from anions to cations, so they compare only between sites with like neighbours, and to about 0.03 electron. A positive imbalance makes Vzz more positive, but uneven p orbitals, which aren't counted, often outweigh it."]}, "run_times": {"this_property": ["r²SCAN single point with electric field gradients (11 atoms, 960 k-points): 15 s on 16 vCPUs (AMD EPYC).", "r²SCAN single point with electric field gradients (11 atoms, 480 k-points): 34 s on 4 vCPUs (AMD EPYC).", "r²SCAN single point (11 atoms, 480 k-points): 48 s on 4 vCPUs (AMD EPYC).", "Together these used 9.5 vCPU-minutes."]}}